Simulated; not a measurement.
{"formula": "Mn2NiRh5", "space_group": "Pbam", "property": "magnetic ground state among collinear orders", "method": {"name": "r²SCAN", "program": "dft", "known_error": "On metals of V to Ni other than oxides and halides in our tests, it told rightly whether a magnet has a net moment or is an antiferromagnet in 82 of 96, made strong magnets' net moments 14% too large on average, and gave moments to 13 of 22 that have no magnetic order. Its competing phases and elements may have used any of our builds. Put on one zero, their energies agreed within 0.13 meV per atom in nine of ten, but about one magnetic run in fifty ended in another state."}, "notes": ["The moments are spins alone, and a site's is that within a sphere whose radius is about 0.4 of its atom's shortest bond.", "A label such as Rh2 counts that element's sites, in the structure's order.", "Plain r²SCAN's moments in the antiferromagnetic metals that we tested were about right where the measured ones are large, but 1 to 2 μB too high where those are about 2 μB or less. Plain r²SCAN also gives moments, small or large, to many metals that have no magnetic order."], "caution": "Some of these results are doubtful; see the notes after them.", "values": {"magnetic_order": "antiferromagnetic", "kind_of_order_is_decided_in_this_method": true, "net_moment_μB_per_formula_unit": 0.0, "site_moments_μB": {"Mn": [3.68, -3.68], "Rh2": [0.14, -0.14]}, "list_of_orders": [{"order": "the ground state's order (spins opposed in none of the Mn–Mn pairs at 3.68 Å, none at 3.76 Å, all at 3.78 Å and none at 3.80 Å)", "energy_meV_per_magnetic_atom": -82}, {"order": "spins opposed in none of the Mn–Mn pairs at 3.68 Å, half at 3.76 Å, none at 3.78 Å and all at 3.80 Å", "energy_meV_per_magnetic_atom": -78}, {"order": "spins opposed in all of the Mn–Mn pairs at 3.68 Å, half at 3.76 Å, none at 3.78 Å and none at 3.80 Å", "energy_meV_per_magnetic_atom": -64}, {"order": "spins opposed in all of the Mn–Mn pairs at 3.68 Å, none at 3.76 Å, none at 3.78 Å and all at 3.80 Å", "energy_meV_per_magnetic_atom": -57}, {"order": "parallel spins", "energy_meV_per_magnetic_atom": 0}]}, "structure": {"cell": {"a": 5.294, "b": 10.572, "c": 3.807}, "sites": [["Mn", "4g", 0.2422, 0.3754, 0], ["Ni", "2b", 0, 0, 0.5], ["Rh", "2d", 0, 0.5, 0.5], ["Rh", "4g", 0.235, 0.1222, 0], ["Rh", "4h", 0.0161, 0.7514, 0.5]], "relaxed_in": "r²SCAN", "starting_structure": "a calculated one from the Alexandria database"}, "ground_state": {"method": "r²SCAN", "program": "dft", "energy_above_hull_meV_per_atom": 23}, "notes_on_the_results": {"notes": ["By their coarse meshes of k-points, the list's energies can be several meV off.", "Spins are parallel out to 3.75 Å, and opposed in 2/3 of the Mn–Mn pairs at 3.80 Å and in 1/3 at 5.29 Å. The spins form alternating (001) layers, 3.8 Å apart.", "This is the lowest state found from 14 collinear starts. The list's distances and energies, per Mn, are from rougher runs with fewer k-points, on the structure relaxed from parallel spins. With the two compared states relaxed and with the full k-points, this state lies 86 meV per Mn below parallel spins. The list leaves out further states, from −56 up."]}}